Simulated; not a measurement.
{"formula": "Li2HgGa2Cl6", "space_group": "P-1", "property": "relaxed structure and formation energy", "method": {"name": "r²SCAN+rVV10", "program": "dft"}, "notes": ["The values with spin–orbit coupling rest on a further run, with no atom moved. All the others leave it out.", "The hull is built from a list of measured and predicted phases of these elements, in the same method. Most of those were relaxed by a learned potential and then loosely by DFT, which in a few left the potential's cell as it was.", "A label such as Cl1 counts that element's sites, in the structure's order.", "The formation energy is relative to bcc Li, solid Hg, α-Ga and Cl₂ molecules.", "Our list of phases has no other structure of this formula, so none was compared.", "The gap of a halide in r²SCAN+rVV10 is typically 25 to 35% too narrow, by our tests."], "structure": {"cell": {"a": 6.266, "b": 6.406, "c": 8.587, "alpha": 68.73, "beta": 73.68, "gamma": 73.73}, "sites": [["Li", "2i", 0.172, 0.2925, 0.1428], ["Hg", "1a", 0, 0, 0], ["Ga", "2i", 0.4693, 0.5866, 0.3557], ["Cl", "2i", 0.1673, 0.5248, 0.3055], ["Cl", "2i", 0.2545, 0.5386, 0.8488], ["Cl", "2i", 0.4425, 0.9657, 0.2606]], "relaxed_in": "r²SCAN+rVV10", "before_relaxation": {"source": "a calculated one from the Alexandria database", "space_group": "P-1", "cell": {"a": 6.725, "b": 6.821, "c": 8.809, "alpha": 67.88, "beta": 71.61, "gamma": 68.98}, "sites": [["Li", "2i", 0.1782, 0.3091, 0.1458], ["Hg", "1a", 0, 0, 0], ["Ga", "2i", 0.4713, 0.5881, 0.3563], ["Cl", "2i", 0.1998, 0.5208, 0.3051], ["Cl", "2i", 0.2322, 0.5246, 0.8452], ["Cl", "2i", 0.4141, 0.9567, 0.2703]]}}, "values": {"formation_energy_eV_per_atom": -1.375, "energy_above_hull_meV_per_atom": 109, "cohesive_energy_eV_per_atom": 3.0, "band_gap_eV": 3.4, "gap_is_direct": false, "least_direct_gap_eV": 3.57, "density_g_per_cm3": 3.11, "volume_Å3_per_atom": 27.46, "magnetic_order": "none", "formation_energy_with_spin_orbit_eV_per_atom": -1.366, "band_gap_with_spin_orbit_eV": 3.38, "least_direct_gap_with_spin_orbit_eV": 3.55, "dimensions_of_bonding": 3, "is_polar": false, "nearest_neighbours_Å": {"Ga–Cl": 2.22, "Li–Cl": 2.37, "Li–Hg": 3.12}, "neighbours": {"Li": "4 Cl at 2.37 to 2.58 Å and 1 Hg at 3.12 Å [LiCl₄, with angles of 88 to 145°]", "Hg": "2 Li at 3.12 Å (180° apart)", "Ga": "3 Cl (1 at 2.22, 1 at 2.24 and 1 at 2.29 Å) and 1 Ga at 2.41 Å [GaCl₃, with angles of 100, 104 and 106°]", "Cl1": "1 Ga at 2.22 Å and 1 Li at 2.37 Å", "Cl2": "1 Ga at 2.29 Å and 2 Li at 2.44 and 2.58 Å", "Cl3": "1 Ga at 2.24 Å and 1 Li at 2.39 Å"}, "shortest_distances_of_other_pairs_Å": {"Li–Li": 3.57}, "lowest_mixture_of_other_formulas": [{"formula": "LiGaCl3", "space_group": "Pnma", "share_of_atoms": 0.909, "formation_energy_eV_per_atom": -1.632, "structure_is_from": "the Materials Project"}, {"formula": "Hg", "share_of_atoms": 0.091}], "energy_above_that_mixture_meV_per_atom": 109}, "notes_on_the_results": {"notes": ["DFT reaches this structure both by itself and after a learned potential has taken the relaxation's first steps. No distortion of lower symmetry was looked for, except any that an order of spins or orbitals brings, so the crystal may be unstable against one.", "Through its 4 Cl, Li shares an edge with 1 Li, and corners with 4 Ga. Through its 3 Cl, Ga shares corners with 4 Li. That count leaves out Hg.", "No moments survive from a start with parallel spins.", "The band gap is indirect, from the zone-boundary point k = (0.5, 0.5, 0) to the zone-boundary point k = (0, 0.5, 0.5). The least direct gap lies at the zone-boundary point k = (0, 0.5, 0.5). Here k is in the reciprocal axes of the conventional cell."], "on_the_method": {"known_error": "On compounds with a large volume per atom in our tests, it missed measured formation enthalpies by 0.06 eV per atom and volumes by 1.7% on average. Its competing phases and elements may have used any of our builds. Put on one zero, their energies agreed within 0.13 meV per atom in nine of ten, but about one magnetic run in fifty ended in another state."}}, "run_times": {"relaxation_and_ground_state": ["The learned potential PET-MAD, first guess at the structure, which DFT may not use (11 atoms): 19 s on 4 vCPUs (AMD EPYC).", "r²SCAN+rVV10 single point, 2 runs (11 atoms, 36 k-points, spin-polarised): 5 to 6 s each on 16 vCPUs (Intel Xeon).", "r²SCAN+rVV10 single point (11 atoms, 24 k-points): 11 s on 4 vCPUs (Intel Xeon).", "r²SCAN+rVV10 relaxation, 4 runs (11 atoms): from 4 s (24 k-points, 2 steps) to 38 s (36 k-points, 11 steps) on 16 vCPUs (Intel Xeon), summing to 61 s.", "r²SCAN+rVV10 single point with band energies, 2 runs (11 atoms, 40 k-points): 6 s (bands at 45 k-points) and 7 s (bands at 145 k-points) on 16 vCPUs (Intel Xeon).", "r²SCAN+rVV10+SOC single point with band energies (11 atoms, 24 k-points, bands at 13 k-points): 15 s on 16 vCPUs (Intel Xeon).", "Together these used 29 vCPU-minutes."]}}